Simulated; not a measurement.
{"formula": "Na6HfF12", "space_group": "P-1", "property": "relaxed structure and formation energy", "method": {"name": "r²SCAN", "program": "dft", "known_error": "On oxides and halides in our tests, it missed measured formation enthalpies by 0.07 eV per atom and volumes by 1% on average. Its competing phases and elements may have used any of our builds. Put on one zero, their energies agreed within 0.13 meV per atom in nine of ten, but about one magnetic run in fifty ended in another state."}, "notes": ["A learned potential took the relaxation's first steps, and DFT finished it. No distortion of lower symmetry was looked for, except any that an order of spins or orbitals brings, so the crystal may be unstable against one.", "The values with spin–orbit coupling rest on a further run, with no atom moved and the spins started along c. All the others leave it out.", "The hull is built from a list of measured and predicted phases of these elements, in the same method. Most of those were relaxed by a learned potential and then loosely by DFT, which in a few left the potential's cell as it was.", "In our tests the cohesive energies of 22 transition metals missed by 0.4 eV per atom on average, and a compound carries its elements' errors in proportion.", "A label such as Na1 counts that element's sites, in the structure's order.", "The formation energy is relative to bcc Na, hcp Hf and F₂ molecules.", "Our list of phases has no other structure of this formula, so none was compared.", "Its gap is called direct or indirect in the zone of the magnetic cell, which is twice as large as the crystal's primitive cell and folds its bands.", "Where the moments lie on non-metals, the gap in r²SCAN can be far narrower than a hybrid functional's.", "r²SCAN can choose the wrong magnetic order, or give one to a crystal that really has none."], "caution": "Some of these results are doubtful; see the notes after them.", "structure": {"cell": {"a": 6.443, "b": 6.508, "c": 6.607, "alpha": 102.79, "beta": 95.38, "gamma": 100.01}, "sites": [["Na", "2i", 0.1586, 0.2868, 0.6123], ["Na", "2i", 0.3135, 0.6086, 0.1233], ["Na", "2i", 0.3859, 0.8284, 0.7016], ["Hf", "1a", 0, 0, 0], ["F", "2i", 0.0383, 0.9276, 0.696], ["F", "2i", 0.0692, 0.3041, 0.9771], ["F", "2i", 0.1253, 0.5526, 0.4337], ["F", "2i", 0.3034, 0.9782, 0.0659], ["F", "2i", 0.4162, 0.5396, 0.8023], ["F", "2i", 0.4649, 0.143, 0.5878]], "relaxed_in": "r²SCAN", "before_relaxation": {"source": "a calculated one from the Alexandria database", "space_group": "R-3", "cell": {"a": 10.088, "c": 9.474}, "sites": [["Na", "18f", 0.0545, 0.2564, 0.6473], ["Hf", "3a", 0, 0, 0], ["F", "18f", 0.0459, 0.1857, 0.8856], ["F", "18f", 0.0521, 0.236, 0.3986]]}}, "values": {"formation_energy_eV_per_atom": -2.932, "energy_above_hull_meV_per_atom": 58, "cohesive_energy_eV_per_atom": 4.16, "band_gap_eV": 0.85, "gap_is_direct": true, "least_direct_gap_eV": 0.85, "density_g_per_cm3": 3.43, "volume_Å3_per_atom": 13.87, "magnetic_order": "antiferromagnetic", "kind_of_order_is_decided_in_this_method": false, "net_moment_μB_per_formula_unit": 0.0, "formation_energy_with_spin_orbit_eV_per_atom": -2.931, "band_gap_with_spin_orbit_eV": 0.85, "dimensions_of_bonding": 3, "is_polar": false, "nearest_neighbours_Å": {"Hf–F": 1.99, "F–F": 2.0, "Na–F": 2.16}, "neighbours": {"Na1 and Na3": "7 F at 2.16 to 2.53 Å", "Na2": "7 F at 2.20 to 2.68 Å", "Hf": "6 F (2 at 1.99, 2 at 2.00 and 2 at 2.01 Å) [HfF₆ octahedron, angles 84 to 96°]", "F1, F2 and F4": "1 Hf at 1.99 to 2.01 Å and 3 Na at 2.26 to 2.68 Å", "F3 and F6": "1 F at 2.00 to 2.11 Å and 4 Na at 2.25 to 2.54 Å", "F5": "4 Na at 2.16 to 2.25 Å"}, "shortest_distances_of_other_pairs_Å": {"Na–Na": 3.36, "Na–Hf": 3.5}, "lowest_mixture_of_other_formulas": [{"formula": "Na5Hf2F13", "space_group": "C2/m", "share_of_atoms": 0.526, "formation_energy_eV_per_atom": -3.606, "structure_is_from": "the Materials Project"}, {"formula": "NaF", "space_group": "Fm-3m", "share_of_atoms": 0.368, "formation_energy_eV_per_atom": -2.951, "structure_is_from": "the Materials Project"}, {"formula": "F2", "space_group": "C2/c", "share_of_atoms": 0.105, "formation_energy_eV_per_atom": -0.048, "structure_is_from": "the Materials Project"}], "energy_above_that_mixture_meV_per_atom": 58}, "notes_on_the_results": {"notes": ["As its structure relaxed, its spins took another pattern, or gathered on other atoms, than in any order that was first compared. In most such crystals with a gap, another of our runs found a state with parallel spins that lay nearly as low, or lower. So its lead over parallel spins may not measure their coupling, and the kind of order isn't decided.", "The crystal's relaxation began in space group R-3 with 19 atoms in the primitive cell, and didn't keep that symmetry.", "Through its 7 F, each Na shares edges with 8 Na and 1 Hf, and corners with 2 Na and 1 Hf. Through its 6 F, Hf shares edges with 6 Na, and corners with 6 Na.", "Against the structure on which the magnetic orders were first compared, the lowest one's relaxation strains the crystal by up to 5.2% and shifts atoms by up to 0.25 Å."]}, "run_times": {"relaxation_and_ground_state": ["The learned potential PET-MAD, first guess at the structure, which DFT may not use (19 atoms): 16 s on 4 vCPUs (AMD EPYC).", "r²SCAN single point, 2 runs (19 atoms): 14 s (100 k-points, light settings) and 51 s (54 k-points, spin-polarised) on 4 vCPUs (Intel Xeon).", "r²SCAN single point, 13 runs (spin-polarised): from 5 s (19 atoms, 54 k-points) to 3.8 min (38 atoms, 6×6×6 k-mesh) on 16 vCPUs, summing to 11 min.", "r²SCAN relaxation, 4 runs (spin-polarised): from 14 s (19 atoms, 160 k-points, 9 steps) to 9.2 min (38 atoms, 6×6×6 k-mesh, 12 steps) on 16 vCPUs, summing to 14 min.", "r²SCAN single point, 4 runs (spin-polarised, light settings): from 28 s (38 atoms, 50 k-points) to 3.2 min (19 atoms, 100 k-points) on 16 vCPUs, summing to 4.8 min.", "r²SCAN single point with band energies, 3 runs (38 atoms, spin-polarised): from 21 s (3×3×3 k-mesh, bands at 14 k-points) to 80 s (6×6×6 k-mesh, bands at 160 k-points) on 16 vCPUs, summing to 2.7 min.", "r²SCAN+SOC single point with band energies (38 atoms, 3×3×3 k-mesh, bands at 14 k-points): 36 s on 16 vCPUs (AMD EPYC).", "Together these used 8.7 vCPU-hours."]}}